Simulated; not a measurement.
{"formula": "Li4HgAs2", "space_group": "R-3m", "property": "electric field gradients and quadrupole couplings", "method": {"name": "r²SCAN", "program": "dft", "known_error": "These runs use's own PAW data, which differ from the ground state's."}, "notes": ["The gradients are for atoms at rest. Vzz is the tensor's principal value of largest size. A coupling is the size of eQVzz/h, for the isotope's tabulated quadrupole moment Q (Stone, IAEA, INDC(NDS)-0833, 2021). A site's number counts its element's sites in the structure's order.", "Spin–orbit coupling is left out, which can move the gradients at and beside Hg. In our tests it moved some heavy elements' by next to nothing, and Bi's in Bi₂Se₃ by over half.", "We haven't compared a gradient at Hg with measurement, so the known error doesn't cover it.", "The remaining notes are on the crystal's structure and ground state.", "With spin–orbit coupling a gap in r²SCAN is usually too narrow, so it needn't be nearer the real one than the gap without."], "caution": "The crystal's structure or ground state is in some doubt; see the notes after the results.", "structure": {"cell": {"a": 4.492, "c": 25.048}, "sites": [["Li", "6c", 0, 0, 0.2062], ["Li", "6c", 0, 0, 0.4181], ["Hg", "3a", 0, 0, 0], ["As", "6c", 0, 0, 0.0993]], "relaxed_in": "r²SCAN", "starting_structure": "a calculated one, made by putting other elements into a structure from the Materials Project or the Crystallography Open Database and relaxing it with the learned potential PET-OMat"}, "values": {"sites": {"Li1": {"Vzz_1e21_V_per_m2": 0.084, "asymmetry": 0.0, "isotope": "7Li", "quadrupole_coupling_size_MHz": 0.082, "highest_NQR_line_MHz": 0.041}, "Li2": {"Vzz_1e21_V_per_m2": 0.23, "asymmetry": 0.0, "isotope": "7Li", "quadrupole_coupling_size_MHz": 0.224, "highest_NQR_line_MHz": 0.112}, "Hg": {"Vzz_1e21_V_per_m2": -73.5, "asymmetry": 0.0, "Vzz_axis": "along c (towards a neighbouring As)", "isotope": "201Hg", "quadrupole_coupling_size_MHz": 688, "highest_NQR_line_MHz": 344}, "As": {"Vzz_1e21_V_per_m2": 20.8, "asymmetry": 0.0, "isotope": "75As", "quadrupole_coupling_size_MHz": 157, "highest_NQR_line_MHz": 78.4}}}, "ground_state": {"method": "r²SCAN", "program": "dft", "energy_above_hull_meV_per_atom": 1, "magnetic_order": "none"}, "notes_on_the_results": {"notes": ["The remaining notes are on the crystal's structure and ground state.", "Without spin–orbit coupling, a narrow gap in r²SCAN of a compound of Sb, Te, Hg or Tl can be too wide as well as too narrow."]}, "run_times": {"this_property": ["r²SCAN single point with electric field gradients (7 atoms, 338 k-points): 11 s on 4 vCPUs (Intel Xeon)."]}}